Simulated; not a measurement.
{"formula": "AgNbO3", "space_group": "Cmcm", "property": "orbital make-up of the electronic states", "method": {"name": "r²SCAN, with Löwdin's projections of the states", "program": "our DFT code", "known_error": "In our tests on 61 crystals, our DFT code and VASP agreed within 0.05 eV on a centre and 1 point on a share nine times in ten, but another choice of orbitals often changes a share by 10 to 60% of itself, and typically moves a centre by 0.1 eV, or by 0.3 for an early metal's d and 0.7 for a metal's p."}, "notes": ["Our DFT code projects the states on free atoms' orbitals, made orthogonal by Löwdin's method, and our own script averages over energy, so counts and shares are approximate.", "A shell's centre is the mean energy of the middle 80% of its filled states, over all its element's atoms, and its marks are the means around their 10% and 90% points. Its count includes its share of the bonds, so a formally empty shell has one too.", "What a shell has below the lowest energy that is counted, as in the 2s bands of N, O and F, is left out, so its count can be short.", "Energies are from the valence-band top, and states are counted down to −12 eV. A shell may have gaps between its marks, so its centre is a mean and needn't be a level. Weight in a distant band can pull a mark far out, and the centre too.", "The shares of the highest filled and the lowest empty state are means over any states that are degenerate with them. Those within 0.3 eV can differ, since a flatter band nearby can outweigh that state.", "The rest of the states lies in shells that aren't named, such as most elements' outer s, or in no orbital, as between the atoms. Most metals' empty p shells aren't projected on, so their neighbours' counts and shares take in part of that weight.", "The remaining notes are on the crystal's structure and ground state.", "A real form can lie above another if it is made at high pressure or temperature. DFT can also misrank two forms, as r²SCAN puts rutile above anatase, and hcp Co above bcc.", "r²SCAN puts Cu's and Ag's filled d levels too high, so such a compound's gap is typically 0.8 to 1.5 eV too narrow, and can close."], "structure": {"cell": {"a": 7.806, "b": 7.87, "c": 7.886}, "sites": [["Ag", "4c", 0, 0.0041, 0.25], ["Ag", "4c", 0, 0.5061, 0.25], ["Nb", "8d", 0.25, 0.25, 0], ["O", "8e", 0.209, 0, 0], ["O", "8f", 0, 0.2889, 0.0343], ["O", "8g", 0.2154, 0.7436, 0.25]], "relaxed_in": "r²SCAN", "starting_structure": "a calculated one from the Materials Project"}, "values": {"filled_shells": {"Ag 4d": {"electrons_per_atom": 9.9, "centre_eV": -1.43, "lower_mark_eV": -3.3, "upper_mark_eV": -0.4}, "Nb 4d": {"electrons_per_atom": 2.5, "centre_eV": -4.64, "lower_mark_eV": -6.0, "upper_mark_eV": -1.9}, "O 2p": {"electrons_per_atom": 4.9, "centre_eV": -3.21, "lower_mark_eV": -5.5, "upper_mark_eV": -0.7}}, "shares_within_0.3_eV_of_the_valence_band_top_percent": {"Ag 4d": 53, "O 2p": 44, "Nb 4d": 2, "the rest": 1}, "shares_within_0.3_eV_of_the_conduction_band_bottom_percent": {"Nb 4d": 94, "O 2p": 3, "Ag 4d": 2, "the rest": 1}, "shares_of_the_highest_filled_state_percent": {"Ag 4d": 56, "O 2p": 43, "the rest": 1}, "shares_of_the_lowest_empty_state_percent": {"Nb 4d": 100}}, "ground_state": {"method": "r²SCAN", "program": "our DFT code", "energy_above_hull_meV_per_atom": 25, "magnetic_order": "none"}, "notes_on_the_results": {"notes": ["The remaining notes are on the crystal's structure and ground state.", "The crystal lies 25 meV per atom above another structure of this formula, one built by analogy in space group C2/m."]}, "run_times": {"this_property": ["Our DFT code, r²SCAN single point with density of states (20 atoms, 100 k-points, 700-point k-mesh for the density of states): 25 s on 16 vCPUs (AMD EPYC)."]}}